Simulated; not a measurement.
{"material": "amorphous Hf₆₂La₂₂Si₁₆ oxynitride with 19% N", "family": "amorphous high-κ oxides", "design": {"base": "Hf", "second": "La", "second_percent": 22, "third": "Si", "third_percent": 16, "fourth": null, "fourth_percent": 0, "nitrogen": 19}, "nominal_atomic_percent": {"Hf": 22.74, "La": 8.07, "N": 12.03, "O": 51.29, "Si": 5.87}, "method": "The learned potential PET-MAD-S 1.6 cooled 6 melts of about 100 atoms (starting temperature 4100 to 4500 K) at 90 to 99 K/ps, with its pressure corrected to DFT's, to 45% of their starting temperature, and then to 300 K in a few ps. r²SCAN+rVV10 then relaxed each glass's atoms and volume at 0 K. Springs kept the hot anions from pairing. So fast a quench leaves more disorder than a real glass has, and the composition may really crystallise or unmix. VASP then calculated the cells in r²SCAN+rVV10 at one k-point, without spin. A cell counts as relaxed if no force is over 0.15 eV/Å. A learned potential proposes how the ions follow a strain or a field, and directions in which it slides are pinned. That can leave one cell's modulus a fifth too high. The moduli are Voigt's averages, an upper bound. Neighbours are counted within 1.32 times the cation's usual distance to its three nearest anions, and their means are over the cations. The mean bond length averages each kind of bond's median. The formation energy is from the elements' crystals and molecules, whose runs had their own cutoff and k-meshes, with no correction. The electrons' responses are plain r²SCAN's. The spectrum is of independent electrons on a finer mesh, with the empty bands raised by HSE06's shift. Tauc's line is fitted where α is 30,000 to 200,000 per cm, and no gap is given where it ends well below the cells' lowest transitions. The index is at 633 nm, from ε∞ in a finite field, with that spectrum's dispersion.", "check_against_measurements": {"summary": "Against measurements on dense films and bulk glasses of oxides and oxynitrides, this method's mean error, and its root-mean-square error in a change, were: density 1% low and 5% (45 cases); Young's modulus 18% low and 21% (29 cases); index 1% high and 3% (34 cases); dielectric constant κ 3% low and 37% (76 cases); Tauc gap 13% low and 23% (31 cases, and 1 with no value). Over amorphous materials of all sorts, they were 1% high and 2% for 50 bond lengths, and 1% high and 13% for 53 coordination numbers. No formation energy or thermal conductivity was compared.", "properties": {"density": {"bar": "met", "least_change_taken_as_resolved": "12%"}, "Young's modulus": {"bar": "missed, with an error in a change of 21% (23% among films), against a bar of 11% and 64% for predicting no change", "least_change_taken_as_resolved": "26%"}, "refractive index": {"bar": "missed, with an error in a change of 4.1% among films, against a bar of 3.5% and 19% for predicting no change", "least_change_taken_as_resolved": "7%"}, "dielectric constant κ": {"bar": "missed, with an error in a change of 37% (45% among films), against a bar of 15% and 90% for predicting no change", "least_change_taken_as_resolved": "57%"}, "Tauc gap": {"bar": "missed, with an error in a change of 23%, against a bar of 9% and 39% for predicting no change", "least_change_taken_as_resolved": "26%"}, "mean bond length": {"bar": "missed, with an error in a change of 2.7% among films, against a bar of 2% and 22% for predicting no change", "least_change_taken_as_resolved": "4%"}, "mean coordination number": {"bar": "missed, with an error in a change of 13% (15% among films), against a bar of 10% and 69% for predicting no change", "least_change_taken_as_resolved": "17%"}}}, "density_g_per_cm3": {"mean": 7.846, "standard_error": 0.027, "cells": 6}, "youngs_modulus_gpa": {"mean": 120.651, "standard_error": 5.202, "cells": 6}, "refractive_index": {"mean": 2.128, "standard_error": 0.006, "cells": 4}, "static_dielectric_constant": {"mean": 20.26, "standard_error": 1.237, "cells": 4}, "tauc_gap_ev": {"mean": 3.986, "standard_error": 0.087, "cells": 4}, "mean_coordination": {"mean": 5.918, "standard_error": 0.033, "cells": 6}, "mean_bond_length_angstrom": {"mean": 2.175, "standard_error": 0.008, "cells": 6}, "formation_energy_ev_per_atom": {"mean": -3.212, "standard_error": 0.007, "cells": 6}, "reuss_lower_bound_on_youngs_modulus_gpa": 109.4, "neighbours": {"Hf": {"N": {"number": 1.397, "median_distance_angstrom": 2.129}, "O": {"number": 4.515, "median_distance_angstrom": 2.101}}, "La": {"N": {"number": 1.042, "median_distance_angstrom": 2.606}, "O": {"number": 6.292, "median_distance_angstrom": 2.524}}, "N": {"Hf": {"number": 2.639, "median_distance_angstrom": 2.129}, "La": {"number": 0.694, "median_distance_angstrom": 2.606}, "Si": {"number": 0.514, "median_distance_angstrom": 1.705}}, "O": {"Hf": {"number": 2.007, "median_distance_angstrom": 2.101}, "La": {"number": 0.987, "median_distance_angstrom": 2.524}, "Si": {"number": 0.337, "median_distance_angstrom": 1.642}}, "Si": {"N": {"number": 1.057, "median_distance_angstrom": 1.705}, "O": {"number": 2.943, "median_distance_angstrom": 1.642}}}, "spectrum": {"note": "Near and below the gap it includes the defect states that so fast a quench leaves.", "photon_energy_ev": [3.0, 3.5, 4.0, 4.5, 5.0, 5.5, 6.0, 6.5, 7.0], "epsilon_2": [0.0, 0.0, 0.039, 0.272, 0.756, 1.626, 2.512, 3.218, 3.956]}, "notes_on_the_results": {"remarks": ["HSE06's highest filled and lowest empty levels at Γ, which may be a defect's, lie 4.10, 4.11, 3.67, 3.85 eV apart in the cells. It puts the six levels on each side of the gap 0.93 eV further apart, on average, than r²SCAN does.", "Tauc's line is fitted to the cells' mean r²SCAN spectrum of independent electrons, raised by that much, where α is 30,000 to 200,000 cm⁻¹. α first reaches 10,000 cm⁻¹ at 4.30 eV and 100,000 cm⁻¹ at 5.15 eV.", "The cells' own indices are 2.111, 2.129, 2.134, 2.136, and those cells' mean density is 7.819 g/cm³."]}, "run_times": ["melt and quench on the learned potential PET-MAD-S 1.6 (with VASP's single points, to correct its pressure), 6 runs (98 to 101 atoms): 7,176 to 8,867 s each on 4 vCPUs (AMD EPYC).", "r²SCAN+rVV10 relaxation in VASP, 6 runs (98 to 101 atoms): 547 to 1,857 s each on 16 vCPUs (AMD EPYC).", "r²SCAN response to a field in VASP, 4 runs (98 to 101 atoms): 2,549 to 3,734 s each on 16 vCPUs (AMD EPYC).", "r²SCAN+rVV10 force constants in VASP, 4 runs (98 to 101 atoms): 803 to 2,036 s each on 16 vCPUs (AMD EPYC).", "r²SCAN+rVV10 elastic constants in VASP, 6 runs (98 to 101 atoms): 1,294 to 6,812 s each on 16 vCPUs (AMD EPYC, Intel Xeon).", "HSE06 levels in VASP, 4 runs (98 to 101 atoms): 208 to 541 s each on 16 vCPUs (AMD EPYC, Intel Xeon).", "r²SCAN optical spectrum in VASP, 4 runs (98 to 101 atoms): 842 to 1,251 s each on 16 vCPUs (AMD EPYC)."]}